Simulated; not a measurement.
{"formula": "Zn5TeSe4", "space_group": "I-4m2", "property": "point defect", "of": {"defect": "Se vacancy", "site": ["Se", "4f", 0, 0.5, 0.6451]}, "method": {"name": "DD-RSH-CAM supercell at one k-point, with the atoms held where r²SCAN left them after a search in PBEsol, and corrected for its size", "program": "VASP 6.6.1, with our DFT code for the band gap and the permittivities, and pydefect 0.10.1 for the correction", "known_error": "Seven anion vacancies' levels were 0.2 eV from measured ones on average."}, "notes": ["VASP then ran DD-RSH-CAM on four of the defect's structures and on the perfect cell, with the atoms held. Those are the states that were stable in r²SCAN or might become so, and the hybrid hasn't tested any other charge. The valence-band top is the perfect cell's highest level, moved by r²SCAN's step from its k-point to the true top, and the gap of 2.6 eV is DD-RSH-CAM's by our DFT code. These values leave out spin–orbit coupling, which narrows the ground state's gap by 0.21 eV. DD-RSH-CAM's share of exact exchange falls from 100% at short range to 15% at long range, which is the inverse of the crystal's electronic permittivity, and is half way between at 0.4 Å.", "The remaining notes are on the crystal's structure and ground state.", "The gap in r²SCAN is typically 20 to 30% too narrow, by our tests.", "With spin–orbit coupling a gap in r²SCAN is usually too narrow, so it needn't be nearer the real one than the gap without."], "caution": "Some of these results are doubtful; see the notes after them.", "structure": {"cell": {"a": 4.078, "c": 28.681}, "sites": [["Zn", "2a", 0, 0, 0], ["Zn", "4e", 0, 0, 0.1937], ["Zn", "4e", 0, 0, 0.4033], ["Te", "2c", 0, 0.5, 0.25], ["Se", "4f", 0, 0.5, 0.0483], ["Se", "4f", 0, 0.5, 0.6451]], "relaxed_in": "r²SCAN", "starting_structure": "a calculated one from the Materials Project"}, "values": {"host_band_gap_eV": 2.61, "stable_charges": [2, 0], "further_charges_may_be_stable": true, "transition_levels": [{"charges": "+2/0", "above_valence_band_eV": 1.39, "below_conduction_band_eV": 1.22}]}, "ground_state": {"method": "r²SCAN", "program": "our DFT code", "energy_above_hull_meV_per_atom": 15, "magnetic_order": "none"}, "notes_on_the_results": {"notes": ["Charges from +2 to 0 were calculated, in a supercell of 90 atoms whose images lie 12.2 Å apart. There, at one mean-value k-point, away from Γ, VASP relaxed eight defect structures with PBEsol, and then, with r²SCAN, the best at each charge that the defect held. A relaxation stops, often at its first step in the second functional, once it is predicted to gain under 4 meV more in the first or 8 meV in the second, and that gain is counted. One that runs out of steps may have up to 50 meV left. The size correction (after Kumagai and Oba) uses a static permittivity of 9.7 to 9.8 by axis. Of two sites it is on the one that is lowest at a charge of +2, by 0.08 eV in PBEsol. Its other charges were started only there, and on another site its levels may differ.", "As the Fermi level rises through the gap, the defect's charge seems to go from +2 to 0. (+2/0) lies 1.39 eV above the valence-band top and 1.22 eV below the conduction-band bottom. It takes more than one electron at once (negative U), and there the charge +1 lies 0.42 eV higher. No negative state was found to be stable in the gap.", "Counting from the valence-band top, the study from r²SCAN's energies, in HSE06's gap of 2.1 eV, has (+2/0) at 1.06 eV. That puts (+2/0) 1.01 eV below HSE06's conduction-band bottom.", "At a charge of +2, its 4 nearest Zn (at first 2.47 Å away) move about 0.65 Å outwards. At a charge of 0, its 4 nearest Zn (at first 2.47 Å away) move by up to 0.6 Å outwards and 0.7 Å inwards.", "No run was made at a negative charge, since the search stops where PBEsol shows no level of the defect's own for more electrons, so such a state isn't ruled out.", "The study in r²SCAN has these doubts, which the hybrid hasn't tested. A separate search, for the crystal's doping limits, found this defect lower, with a formation energy at the valence-band top of 5.92 eV at a charge of −2, though perhaps on another site. So a stable charge or a level may be missing or wrong here."]}, "run_times": {"this_property": ["Our DFT code, r²SCAN DFPT permittivity and Born charges with their ground state (10 atoms, 81 k-points, 392-point k-mesh for the density and further k-points of its own for the field's response): 61 s on 16 vCPUs (AMD EPYC).", "Our DFT code, RPA@r²SCAN dielectric matrix at one q-point with its ground state (10 atoms, 9 k-points, 995 empty bands, 150 eV screening cutoff): 37 s on 16 vCPUs (AMD EPYC).", "Our DFT code, DD-RSH-CAM single point (10 atoms, 49 k-points): 28 s on 16 vCPUs (AMD EPYC 9R45).", "Our DFT code, r²SCAN single point (10 atoms, 49 k-points): 7 s on 4 vCPUs (Intel Xeon 6975P-C).", "Our DFT code, HSE06 single point (10 atoms, 49 k-points): 40 s on 16 vCPUs (Intel Xeon).", "Our DFT code, r²SCAN single point with band energies (10 atoms, 81 k-points, bands at 4 k-points): 9 s on 4 vCPUs (Intel Xeon 6975P-C).", "Our DFT code, r²SCAN DFPT Γ-point phonons, permittivity and Born charges with their ground state (10 atoms, 81 k-points, 392-point k-mesh for the density and further k-points of its own for the field's response): 68 s on 16 vCPUs (AMD EPYC).", "pydefect, finite-size charge corrections, 14 runs: 2 to 6 s each on 4 vCPUs, summing to 43 s.", "Its runs, timed or not, include those on the perfect crystal, and the semilocal search for the defect's structures."]}}